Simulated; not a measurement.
{"formula": "Sr2YbIrO6", "space_group": "P2_1/c", "property": "orbital make-up of the electronic states", "method": {"name": "r²SCAN, with Löwdin's projections of the states", "program": "our DFT code", "known_error": "In our tests on 61 crystals, our DFT code and VASP agreed within 0.05 eV on a centre and 1 point on a share nine times in ten, but another choice of orbitals often changes a share by 10 to 60% of itself, and typically moves a centre by 0.1 eV, or by 0.3 for an early metal's d and 0.7 for a metal's p."}, "notes": ["Our DFT code projects the states on free atoms' orbitals, made orthogonal by Löwdin's method, and our own script averages over energy, so counts and shares are approximate.", "A shell's centre is the mean energy of the middle 80% of its filled states, over all its element's atoms, and its marks are the means around their 10% and 90% points. Its count includes its share of the bonds, so a formally empty shell has one too.", "What a shell has below the lowest energy that is counted, as in the 2s bands of N, O and F, is left out, so its count can be short.", "Energies are from the Fermi level, and states are counted down to −12 eV. A shell may have gaps between its marks, so its centre is a mean and needn't be a level. Weight in a distant band can pull a mark far out, and the centre too.", "Densities of states are of both spins, and are converged to about 5%, except beside narrow peaks and in dips. Those at the Fermi level are averaged over about 0.1 eV, so beside a steep edge they take in its tail.", "The rest of the states lies in shells that aren't named, such as most elements' outer s, or in no orbital, as between the atoms. Most metals' empty p shells aren't projected on, so their neighbours' counts and shares take in part of that weight.", "The empty d shell of Sr is projected on for the shares, and not for the counts.", "The d shells of Sr and Yb are wide enough to take in part of the neighbours' states, so their weight in the filled states and at the Fermi level can be too high.", "These states are calculated without spin–orbit coupling, which would split Ir 5d and Yb 4f.", "The remaining notes are on the crystal's structure and ground state.", "r²SCAN binds trivalent Yb too weakly, by about 0.6 eV for each Yb atom beyond its usual error, and divalent YbCl₂ by 0.4, in our tests against measurement. It also puts Yb's filled 4f levels too high, which narrows the gap of a compound of divalent Yb or closes it.", "The magnetic orders were compared without spin–orbit coupling, which is strong on Ir, and can change which is lowest.", "r²SCAN can give a metal moments that are too large, or that the real one lacks, and can choose the wrong order."], "caution": "The crystal's structure or ground state is in some doubt; see the notes after the results.", "values": {"filled_shells": {"Yb 5d": {"electrons_per_atom": 1.3, "centre_eV": -3.95, "lower_mark_eV": -6.5, "upper_mark_eV": -1.6}, "Yb 4f": {"electrons_per_atom": 13.1, "centre_eV": -1.62, "lower_mark_eV": -2.8, "upper_mark_eV": -0.8}, "Ir 5d": {"electrons_per_atom": 6.3, "centre_eV": -4.74, "lower_mark_eV": -6.8, "upper_mark_eV": -0.5}, "O 2p": {"electrons_per_atom": 5.0, "centre_eV": -3.64, "lower_mark_eV": -6.3, "upper_mark_eV": -1.6}}, "states_at_the_fermi_level_per_eV_per_atom": 0.25, "mean_states_per_eV_per_atom_in_ranges_from_the_fermi_level": {"−1.5 to 0 eV": 0.59, "−0.3 to 0 eV": 0.28, "0 to 0.3 eV": 0.31, "0 to 1.5 eV": 0.2}, "shares_at_the_fermi_level_percent": {"Ir 5d": 40, "O 2p": 27, "Yb 4f": 26, "Yb 5d": 3, "Sr 4d": 2, "the rest": 2}, "states_at_the_fermi_level_per_eV_per_atom_of_its_element": {"Sr 4d": 0.028, "Yb 5d": 0.074, "Yb 4f": 0.65, "Ir 5d": 0.99, "O 2p": 0.11}}, "structure": {"cell": {"a": 5.756, "b": 5.755, "c": 9.936, "beta": 125.03}, "sites": [["Sr", "4e", 0.2572, 0.03, 0.7515], ["Yb", "2a", 0, 0, 0], ["Ir", "2d", 0.5, 0, 0.5], ["O", "4e", 0.1973, 0.0122, 0.2637], ["O", "4e", 0.2664, 0.7031, 0.0339], ["O", "4e", 0.333, 0.229, 0.0359]], "relaxed_in": "r²SCAN", "starting_structure": "a guess, made by putting other elements into another crystal's structure, and relaxing or resizing it with learned potentials"}, "ground_state": {"method": "r²SCAN", "program": "our DFT code", "energy_above_hull_meV_per_atom": 0, "magnetic_order": "ferromagnetic"}, "notes_on_the_results": {"notes": ["Within 1.5 eV of the Fermi level the density of states, per eV and atom and averaged over about 0.1 eV, is highest (1.43) at −0.75 eV. It stays above half of that from −0.97 to −0.58 eV. Within 1.5 eV of the Fermi level it is lowest (0.000) at the upper end of that range.", "The remaining notes are on the crystal's structure and ground state.", "With an open 4f shell on Yb, the crystal may really have a gap: in our tests r²SCAN left none in NaYbS₂, to which HSE06 gave 2.2 eV."]}, "run_times": {"this_property": ["Our DFT code, r²SCAN single point with density of states, 2 runs (20 atoms, 180 k-points, 1,152-point k-mesh for the density of states, spin-polarised): 13 to 16 min each on 16 vCPUs (Intel Xeon).", "Of these, the runs added for the analysis of the shells (methods run: r²SCAN) used 4.3 vCPU-hours.", "Of these, the runs added for the analysis of the Fermi level (methods run: r²SCAN) used 3.4 vCPU-hours.", "A calculation may also rest on runs that weren't added for it."]}}